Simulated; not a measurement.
{"formula": "NbPd6Sb", "space_group": "P4/mmm", "property": "Bader charges", "method": {"name": "r²SCAN, with Bader's analysis of the density", "program": "our DFT code", "known_error": "In our tests on over 100 crystals, our DFT code's and VASP's mean charges of an element differed by 0.01 e in the median, and by about 0.3 e at most, in perchlorates, where our DFT code's match a calculation with all the electrons."}, "notes": ["Sites are numbered by element in the order of the structure's list, and are given only where an element's atoms differ by 0.05 e or more.", "A Bader charge is not an oxidation state: in a salt it's usually smaller, and in an alloy it also counts how the atoms share the space.", "Our own script averages the atoms' charges, and gives any maximum of the density on a bond between two like atoms of a non-metal or metalloid to those atoms.", "Electrons between the atoms, as in an electride, count as an atom's unless the density has a maximum there.", "The values leave out spin–orbit coupling."], "values": {"mean_charges_e": {"Nb": 1.53, "Pd": -0.33, "Sb": 0.42}, "charges_of_unlike_sites_e": {"Pd1": -0.4, "Pd2": -0.24, "Pd3": -0.33}, "mean_basin_volumes_Å3": {"Nb": 12.6, "Pd": 15.9, "Sb": 18.3}}, "structure": {"cell": {"a": 3.97, "c": 8.034}, "sites": [["Nb", "1a", 0, 0, 0], ["Pd", "1c", 0.5, 0.5, 0], ["Pd", "1d", 0.5, 0.5, 0.5], ["Pd", "4i", 0, 0.5, 0.2362], ["Sb", "1b", 0, 0, 0.5]], "relaxed_in": "r²SCAN", "starting_structure": "a calculated one from the Alexandria database"}, "ground_state": {"method": "r²SCAN", "program": "our DFT code", "energy_above_hull_meV_per_atom": 50, "magnetic_order": "none"}, "run_times": {"this_property": ["Our DFT code, r²SCAN single point with Bader charges (8 atoms, 648 k-points): 24 s on 4 vCPUs (AMD EPYC)."]}}